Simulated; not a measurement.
{"formula": "ScRhF6", "space_group": "R-3", "property": "point defect", "of": {"defect": "Rh vacancy"}, "method": {"name": "r²SCAN supercell at one k-point, searched from several starting structures in PBEsol, corrected for its size, and set against HSE06's band edges", "program": "VASP 6.6.1, with our DFT code for the band edges and the permittivity, and pydefect 0.10.1 for the correction", "known_error": "This sort of defect wasn't checked systematically, but donors' levels deeper than 0.1 eV were 0.4 eV from measured ones on average, and anion vacancies' 0.6 eV; formation energies were 0.5 eV off for Schottky and Frenkel pairs, nearly all in halides, and a like calculation of neutral oxygen vacancies was 0.8 eV off."}, "notes": ["Charges from +1 to −3 were calculated, in a supercell of 64 atoms whose images lie 10.2 Å apart. There, at one mean-value k-point, away from Γ, VASP relaxed ten defect structures with PBEsol, and then, with r²SCAN, the best at each charge that the defect held. A relaxation stops, often at its first step in the second functional, once it is predicted to gain under 4 meV more in the first or 8 meV in the second, and that gain is counted. One that runs out of steps may have up to 50 meV left. The size correction (after Kumagai and Oba) uses a static permittivity of 6.0 to 6.7 by axis.", "The remaining notes are on the crystal's structure and ground state.", "In our tests on compounds of Rh, Ir, Pd, Pt or Au with oxygen or a halogen, the gap in r²SCAN was typically 30 to 50% narrower than HSE06's, which may itself be too wide."], "caution": "Some of these results are doubtful; see the notes after them.", "values": {"stable_charges": null, "transition_levels": null, "formation_energy_with_fermi_level_at_valence_band_top_eV": null, "formation_energy_with_fermi_level_in_mid_gap_eV": null}, "structure": {"cell": {"a": 5.125, "c": 13.944}, "sites": [["Sc", "3a", 0, 0, 0], ["Rh", "3b", 0, 0, 0.5], ["F", "18f", 0.0053, 0.3717, 0.2494]], "relaxed_in": "r²SCAN", "starting_structure": "a calculated one, made by putting other elements into a structure from the Materials Project or the Crystallography Open Database and relaxing it with the learned potential PET-OMat"}, "ground_state": {"method": "r²SCAN", "program": "our DFT code", "energy_above_hull_meV_per_atom": 22, "magnetic_order": "none"}, "notes_on_the_results": {"notes": ["The band edges are HSE06's, by our DFT code, 4.3 eV apart. Aligned by the mean electrostatic potential, HSE06's valence-band top lies 1.22 eV below r²SCAN's, and its conduction-band bottom 0.75 eV above r²SCAN's, whose gap is 2.35 eV with the supercell's settings. Unless it is said below, a deep level stays put while those edges move, so its depth changes by that edge's shift.", "The defect's levels aren't settled, since at a charge of −1 a run didn't finish or didn't settle.", "The study goes on without counting those runs of the defect, so none of the numbers below is settled. That leaves no calculated state at a charge of −1, though one there may be stable. It may lie far lower, so any formation energy below may be far too high, and any charge beyond those that were calculated is a guess. As the Fermi level rises through the gap, the defect's charge goes from 0 to −1, then −2, then −3. (0/−1) isn't settled: at a charge of 0, a further hole may well be held like the one before it, but this method can't show by how much. (−1/−2) isn't settled: at a charge of −1, a state that holds its hole may be missing. (−2/−3) lies 2.41 eV above the valence-band top and 1.91 eV below the conduction-band bottom: its hole traps itself on a single Rh (one with 6 F neighbours). That comes from the closed shell's own orbital, counted from the band edge, which avoids the self-interaction that spreads such a carrier. This level moves with that edge, so HSE06's shift is no part of its depth. It isn't known whether the defect can turn positive.", "At a charge of −3, its 6 nearest F (at first 1.97 Å away) move about 0.3 Å outwards. At a charge of −2 the defect has the trapped hole. 77% of its orbital is on one Rh. The Rh's 6 bonds to F, of 1.99 Å, shorten by between 0.02 and 0.07 Å.", "Formation energy, not settled: 1.01 eV with the Fermi level in mid-gap (4.83 eV or less at the valence-band top and −5.22 eV at the conduction-band bottom), under the conditions of growth that favour the defect most, with a chemical potential, counted from the element at 0 K, of −3.97 eV for Rh, in equilibrium with F₂ gas at 1000 K and 1 bar and solid RhF₃ from the Materials Project. Under the conditions that favour it least, it costs 3.97 eV more. Where the energy is below zero, the defect would form until it had moved the Fermi level. These energies put the crystal 22 meV per atom above its competing phases of other formulas, which is within the functional's error, so it is taken as level with them, which narrows the chemical potentials' range or fixes them.", "At a charge of −2 the defect can capture an electron from the conduction-band bottom, which frees 1.91 eV. Its luminescence isn't settled, since its levels aren't, so these numbers are only for information. The atoms then move, by 1.8 amu^½ Å in mass-weighted distance, and give 2.06 eV to phonons, which is more than that, so it gives off no light. Of that relaxation, 1.46 eV is the correction for the cell's size, mostly for the ions' polarisation beyond it. The motion and its forces are only those within the cell. By the forces that set off that motion, the phonons' mean energy is 67 meV, and so the Huang–Rhys factor is 31. The two states' parabolas cross 0.00 eV up, which is the classical barrier to capture without light. Any error in HSE06's gap passes into these energies.", "At a charge of −1 at least one starting structure didn't settle, or rearranged the whole cell, and is left out. At a charge of −1 or above, the vacancy's holes can bond the anions around it in many ways. So further starting structures brought those anions together, or moved one towards the empty site. The most promising new structures, if any, were also relaxed in r²SCAN, and count where it finds them clearly lower. A still lower one isn't ruled out."]}, "run_times": {"this_property": ["Our DFT code, r²SCAN single point (8 atoms, 98 k-points): 5 s on 4 vCPUs (AMD EPYC).", "Our DFT code, HSE06 single point with band energies (8 atoms, 98 k-points, bands at 3 k-points): 34 s on 16 vCPUs (AMD EPYC).", "Our DFT code, r²SCAN single point with band energies (8 atoms, 6×6×6 k-mesh, bands at 4 k-points): 6 s on 4 vCPUs (AMD EPYC).", "Our DFT code, r²SCAN DFPT Γ-point phonons, permittivity and Born charges with their ground state (8 atoms, 162 k-points, further k-points of its own for the field's response): 23 s on 16 vCPUs (AMD EPYC).", "pydefect, finite-size charge corrections, 10 runs: 2 to 4 s each on 4 vCPUs (AMD EPYC), summing to 25 s.", "Its runs, timed or not, include those on the perfect crystal, and any on an element, but not those behind its hull of competing phases."]}}